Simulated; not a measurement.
{"formula": "La2PdP2", "space_group": "P6_3/mmc", "property": "orbital make-up of the electronic states", "method": {"name": "r²SCAN, with Löwdin's projections of the states", "program": "our DFT code", "known_error": "In our tests on 61 crystals, our DFT code and VASP agreed within 0.05 eV on a centre and 1 point on a share nine times in ten, but another choice of orbitals often changes a share by 10 to 60% of itself, and typically moves a centre by 0.1 eV, or by 0.3 for an early metal's d and 0.7 for a metal's p."}, "notes": ["Our DFT code projects the states on free atoms' orbitals, made orthogonal by Löwdin's method, and our own script averages over energy, so counts and shares are approximate.", "A shell's centre is the mean energy of the middle 80% of its filled states, over all its element's atoms, and its marks are the means around their 10% and 90% points. Its count includes its share of the bonds, so a formally empty shell has one too.", "Energies are from the Fermi level, and states are counted down to −12 eV, or −17 for La 5d and P 3p. A shell may have gaps between its marks, so its centre is a mean and needn't be a level. Weight in a distant band can pull a mark far out, and the centre too.", "Densities of states are of both spins, and are converged to about 5%, except beside narrow peaks and in dips. Those at the Fermi level are averaged over about 0.1 eV, so beside a steep edge they take in its tail.", "The rest of the states lies in shells that aren't named, such as most elements' outer s, or in no orbital, as between the atoms. Most metals' empty p shells aren't projected on, so their neighbours' counts and shares take in part of that weight.", "The d shell of La is wide enough to take in part of the neighbours' states, so its weight in the filled states and at the Fermi level can be too high.", "The f shell of La is empty in the free atom, so its count is mixed in from other states, and its weight in the filled states and at the Fermi level depends much on the projection."], "values": {"filled_shells": {"La 5d": {"electrons_per_atom": 1.9, "centre_eV": null, "lower_mark_eV": null, "upper_mark_eV": -1.1}, "La 4f": {"electrons_per_atom": 0.2, "centre_eV": -2.0, "lower_mark_eV": -5.2, "upper_mark_eV": -0.8}, "Pd 4d": {"electrons_per_atom": 9.2, "centre_eV": -3.41, "lower_mark_eV": -4.9, "upper_mark_eV": -1.6}, "P 3p": {"electrons_per_atom": 3.9, "centre_eV": -2.55, "lower_mark_eV": -4.9, "upper_mark_eV": -1.2}}, "states_at_the_fermi_level_per_eV_per_atom": 0.22, "mean_states_per_eV_per_atom_in_ranges_from_the_fermi_level": {"−1.5 to 0 eV": 0.48, "−0.3 to 0 eV": 0.14, "0 to 0.3 eV": 0.32, "0 to 1.5 eV": 0.42}, "shares_at_the_fermi_level_percent": {"La 5d": 63, "P 3p": 15, "Pd 4d": 11, "La 4f": 5, "the rest": 6}, "states_at_the_fermi_level_per_eV_per_atom_of_its_element": {"La 5d": 0.35, "La 4f": 0.025, "Pd 4d": 0.12, "P 3p": 0.085}}, "structure": {"cell": {"a": 4.28, "c": 15.035}, "sites": [["La", "4f", "1/3", "2/3", 0.6169], ["Pd", "2b", 0, 0, 0.25], ["P", "2a", 0, 0, 0], ["P", "2c", "1/3", "2/3", 0.25]], "relaxed_in": "r²SCAN", "starting_structure": "a calculated one, made by putting other elements into a structure from the Materials Project or the Crystallography Open Database and relaxing it with the learned potential PET-OMat"}, "ground_state": {"method": "r²SCAN", "program": "our DFT code", "energy_above_hull_meV_per_atom": 1, "magnetic_order": "none"}, "notes_on_the_results": {"notes": ["Part of La 5d lies far down, among the s bands, which pull its lower mark down to −8.4 eV, and can pull its centre too, which comes out at −2.91 eV, so neither is given as a value.", "Within 1.5 eV of the Fermi level the density of states, per eV and atom and averaged over about 0.1 eV, is highest (1.42) at −1.20 eV. It stays above half of that from −2.38 to −1.07 eV, which reaches beyond those 1.5 eV. Within 1.5 eV of the Fermi level it is lowest (0.12) at −0.25 eV."]}, "run_times": {"this_property": ["Our DFT code, r²SCAN single point with density of states (10 atoms, 300 k-points, 1,620-point k-mesh for the density of states): 16 s on 16 vCPUs (AMD EPYC)."]}}